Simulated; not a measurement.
{"formula": "Ca2Mg(PO4)2·2H2O", "space_group": "P-1", "property": "Seebeck coefficient against doping and temperature", "of": {"carriers": "electrons"}, "method": {"name": "Boltzmann equation at a constant relaxation time, on HSE06's bands with spin–orbit coupling, as our own script fitted them to its levels and r²SCAN's", "program": "The DFT code and BoltzTraP2 26.3.1", "known_error": "In our only tests with gaps over 1 eV in r²SCAN, on three oxides and TiCoSb, whose gaps reach 2.2 eV, it fell short of all 14 measured coefficients, typically by a third."}, "notes": ["BoltzTraP2 interpolated the bands from 303 k-points that symmetry leaves distinct, and misses further points near the edges by about 1 meV.", "Each mass is that of one parabolic band with as many electrons and the same conductivity or Seebeck coefficient.", "The values without an axis are for grains of all orientations side by side. In so low a symmetry the axes are the conductivity's principal ones, which are found anew at each doping and temperature.", "While one sign of carrier conducts, the coefficient depends on how the relaxation time changes with energy, and not on its length. The second set of values has scattering in proportion to the density of states, which in doped crystals missed measurements by more, nearly always falling short, and sometimes had the wrong sign.", "The highest power factor is sought among the dopings of 10¹⁷ to 10²¹ per cm³ that give the coefficient the carriers' own sign, and leave the Fermi level within 0.5 eV of the gap.", "Doping only moves the Fermi level in the static crystal's bands, which is crude at 10²¹ per cm³. Phonon drag and polarons are left out, and whether the crystal can be so doped or so heated isn't calculated.", "The remaining notes are on the crystal's structure and ground state.", "The gap in r²SCAN is typically 20 to 30% too narrow, by our tests."], "caution": "Some of these results are doubtful; see the notes after them.", "values": {"net_doping_per_cm3": [1e+18, 1e+19, 1e+20, 1e+21], "seebeck_coefficient_microvolt_per_K": {"300 K": [-398, -208, -66, null], "600 K": [-488, -293, -120, null], "900 K": [-542, -345, -162, null]}, "seebeck_coefficient_with_scattering_by_density_of_states_microvolt_per_K": {"300 K": [-349, -165, -43, null], "600 K": [-439, -246, -84, null], "900 K": [-492, -296, -119, null]}, "seebeck_coefficient_by_axis_microvolt_per_K": {"best conducting": {"300 K": [-398, -208, -66, null], "600 K": [-488, -293, -121, null], "900 K": [-542, -346, -163, null]}, "second": {"300 K": [-398, -208, -66, null], "600 K": [-488, -293, -120, null], "900 K": [-542, -345, -162, null]}, "third": {"300 K": [-398, -208, -65, null], "600 K": [-487, -292, -119, null], "900 K": [-540, -344, -160, null]}}, "conductivity_over_relaxation_time_1e18_per_ohm_m_s": {"300 K": [0.058, 0.58, 5.6, null], "600 K": [0.057, 0.57, 5.5, null], "900 K": [0.055, 0.55, 5.4, null]}, "conductivity_over_relaxation_time_by_axis_1e18_per_ohm_m_s": {"best conducting": {"300 K": [0.061, 0.61, 5.9, null], "600 K": [0.06, 0.59, 5.8, null], "900 K": [0.058, 0.58, 5.7, null]}, "second": {"300 K": [0.06, 0.6, 5.8, null], "600 K": [0.059, 0.59, 5.7, null], "900 K": [0.057, 0.57, 5.6, null]}, "third": {"300 K": [0.054, 0.53, 5.1, null], "600 K": [0.052, 0.52, 5.0, null], "900 K": [0.05, 0.5, 4.9, null]}}, "fermi_level_above_the_conduction_band_bottom_eV": {"300 K": [-0.05, 0.02, 0.16, null], "600 K": [-0.16, -0.04, 0.14, null], "900 K": [-0.29, -0.11, 0.12, null]}, "conductivity_mass_in_electron_masses": {"300 K": [0.48, 0.49, 0.51, null], "600 K": [0.5, 0.5, 0.51, null], "900 K": [0.51, 0.51, 0.52, null]}, "seebeck_mass_in_electron_masses": {"300 K": [0.48, 0.48, 0.48, null], "600 K": [0.48, 0.48, 0.49, null], "900 K": [0.48, 0.48, 0.49, null]}, "highest_power_factor_over_relaxation_time_1e10_W_per_m_K2_s": {"300 K": 2.9, "600 K": 8.0, "900 K": 14}, "doping_at_that_power_factor_per_cm3": {"300 K": 3e+19, "600 K": 8e+19, "900 K": 1e+20}, "seebeck_coefficient_at_that_power_factor_microvolt_per_K": {"300 K": -130, "600 K": -135, "900 K": -136}, "gap_of_these_bands_eV": 7.47}, "structure": {"cell": {"a": 5.438, "b": 5.718, "c": 6.779, "alpha": 107.44, "beta": 97.22, "gamma": 108.65}, "sites": [["Ca", "2i", 0.3479, 0.6987, 0.2391], ["Mg", "1a", 0, 0, 0], ["H", "2i", 0.0803, 0.1698, 0.6831], ["H", "2i", 0.1457, 0.1231, 0.3974], ["P", "2i", 0.3359, 0.6658, 0.7559], ["O", "2i", 0.0686, 0.9497, 0.2779], ["O", "2i", 0.1063, 0.666, 0.8719], ["O", "2i", 0.2799, 0.3769, 0.6144], ["O", "2i", 0.3655, 0.8425, 0.6244], ["O", "2i", 0.4038, 0.2543, 0.0713]], "relaxed_in": "r²SCAN", "starting_structure": "a measured one from the Crystallography Open Database"}, "ground_state": {"method": "r²SCAN", "program": "dft", "energy_above_hull_meV_per_atom": 0, "magnetic_order": "none"}, "notes_on_the_results": {"notes": ["The bands are r²SCAN's, corrected by a fit to HSE06's own levels at 44 k-points. Near the edges the fit misses a point that is left out of it by about 2 meV, on average.", "The bands have a gap of 7.47 eV, against a gap of 6.35 eV in r²SCAN with spin–orbit coupling.", "Within 0.3 eV of their bottom, the conduction bands have minima at Γ (one valley).", "A null Seebeck coefficient at one doping is where the Fermi level would lie over 0.5 eV beyond the gap, which wasn't calculated."]}, "run_times": {"this_property": ["r²SCAN+SOC single point with band energies, 5 runs (19 atoms, 60 k-points): from 8 s (bands at 14 k-points) to 26 s (bands at 106 k-points) on 16 vCPUs (AMD EPYC), summing to 1.7 min.", "Gaussian-process model of a hybrid's correction to the bands, 3 runs: 3 s each on 4 vCPUs (AMD EPYC), summing to 9 s.", "HSE06+SOC single point with band energies, 2 runs (19 atoms, 3×3×3 k-mesh, light settings): 49 s (bands at 12 k-points) and 59 s (bands at 18 k-points) on 16 vCPUs (AMD EPYC).", "BoltzTraP2, band interpolation and Boltzmann transport (19 atoms, 8 bands, 303 irreducible k-points): 11 s on 4 vCPUs (AMD EPYC).", "BoltzTraP2, band interpolation and search for valleys (19 atoms, 8 bands, 303 irreducible k-points): 7 s on 4 vCPUs (AMD EPYC).", "Together these used 58 vCPU-minutes."]}}